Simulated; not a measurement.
{"formula": "CdGeAsP", "space_group": "Cc", "property": "surface energy and band edges", "of": {"face": "(0 0 1)", "terminations": ["AsP, with CdGe at 1.38 Å beneath it as cut", "CdGe, with AsP at 1.38 Å beneath it as cut"]}, "method": {"name": "r²SCAN on a slab", "program": "dft"}, "notes": ["The cut breaks 2.9 Cd–As (2.65 Å), 2.9 Cd–P (2.56 Å), 2.9 Ge–As (2.43 Å) and 2.9 Ge–P (2.35 Å) bonds per nm², for the two new faces together.", "The slab's two sides differ, so its energy and stress are their means, and any pair of numbers is in the order of the terminations.", "The slab is bare and stoichiometric. A learned potential (PET-OMat) chose its cut."], "caution": "Some of these results are doubtful; see the notes after them.", "values": {"mean_surface_energy_J_per_m2": null, "ionisation_energy_eV": null, "electron_affinity_eV": null}, "structure": {"cell": {"a": 8.302, "b": 8.304, "c": 6.871, "beta": 126.49}, "sites": [["Cd", "4a", 0, 0.1343, 0], ["Ge", "4a", 0.0128, 0.3795, 0.5005], ["As", "4a", 0.1481, 0.1378, 0.7493], ["P", "4a", 0.1182, 0.3931, 0.2513]], "relaxed_in": "r²SCAN", "starting_structure": "a calculated one from the Open Quantum Materials Database", "slab": {"atoms": 32, "thickness_A": 22.1, "surface_cell": {"a": 5.87, "b": 5.87, "gamma": 90.0}}}, "ground_state": {"method": "r²SCAN", "program": "dft", "energy_above_hull_meV_per_atom": 3, "magnetic_order": "none"}, "notes_on_the_results": {"notes": ["As cut, the slab has an electric field inside, from a polar cut or from charge that passes between its sides, and it wasn't relaxed. Another termination of this face needn't have one. Such a field tilts a slab's levels, and makes its energy depend on its thickness. So its figures are unreliable, and none is given as a value.", "The remaining notes are on the crystal's structure and ground state.", "At its size, the gap in r²SCAN is typically 20 to 40% too narrow, by our tests, and can be under half the real one."], "on_the_method": {"known_error": "None applies, since it gives no value."}}, "run_times": {"this_property": ["The learned potential PET-OMat, first guess at the structure, which DFT may not use (8 atoms): 11 s on 4 vCPUs (Intel Xeon).", "The learned potential PET-OMat, screening and relaxations of candidate slabs, 3 runs (at most 128 atoms): from 50 s (1 face) to 2.9 min (13 faces) on 16 vCPUs (Intel Xeon), summing to 4.7 min.", "r²SCAN relaxation in a fixed cell, 11 runs (cell with vacuum): from 35 s (24 atoms, 16 k-points, 7 steps) to 7.0 min (64 atoms, 24 k-points, 7 steps) on 16 vCPUs (Intel Xeon), summing to 30 min.", "r²SCAN single point, 27 runs: from 18 s (16 atoms, 105 k-points) to 5.2 min (64 atoms, 40 k-points, cell with vacuum) on 16 vCPUs (Intel Xeon), summing to 42 min.", "r²SCAN single point, 5 runs: from 19 s (8 atoms, 175 k-points) to 65 s (24 atoms, 9 k-points, cell with vacuum) on 4 vCPUs (Intel Xeon), summing to 3.0 min.", "r²SCAN single point with band energies, 4 runs (cell with vacuum): from 78 s (40 atoms, 25 k-points, bands at 20 k-points) to 4.4 min (64 atoms, 15 k-points, bands at 22 k-points) on 16 vCPUs (Intel Xeon), summing to 11 min.", "r²SCAN single point with band energies, 2 runs (8 atoms, bands at 1 k-point): 16 s (75 k-points) and 24 s (5×5×5 k-mesh) on 4 vCPUs (Intel Xeon).", "HSE06 single point with band energies (8 atoms, 75 k-points, bands at 3 k-points): 33 s on 16 vCPUs (AMD EPYC).", "HSE06 single point, 5 runs (cell with vacuum): from 87 s (24 atoms, 9 k-points) to 7.0 min (48 atoms, 6 k-points) on 16 vCPUs (Intel Xeon), summing to 18 min.", "Together these used 29 vCPU-hours.", "These runs were for 7 cuts of its faces together."]}}